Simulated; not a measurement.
{"formula": "InSn4", "space_group": "Cmmm", "property": "Mössbauer parameters", "of": {"nucleus": "119Sn"}, "method": {"name": "r²SCAN", "program": "dft", "known_error": "In our tests its isomer shifts missed 27 measured ones by 0.12 mm/s on average, and its splittings were typically a quarter off, and too large for tin(II)."}, "notes": ["The parameters are for atoms at rest. Velocities are for the γ ray of 23.87 keV. The splitting has the sign of eQVzz, for the excited level's tabulated quadrupole moment Q of −132 mb (Stone, IAEA, INDC(NDS)-0833, 2021). A site's number counts its element's sites in the structure's order.", "The isomer shift is against CaSnO₃ or SnO₂, from the density at the nucleus by a straight line that is fitted to the measured shifts of 27 sites. How well it ranks similar crystals hasn't been tested.", "Spin–orbit coupling is left out, which can move the gradients at and beside In and Sn. In our tests it moved some heavy elements' by next to nothing, and Bi's in Bi₂Se₃ by over half.", "The remaining notes are on the crystal's structure and ground state.", "r²SCAN puts grey tin, the reference for Sn, about 0.1 eV per atom too far below white tin, the metal (against the real difference in Mehl et al., arXiv:2010.07168). So a metal's formation energy can be about 0.1 eV too high for each Sn atom, as our fit to measured intermetallics also finds, with a wide scatter. That changes its energy above the hull only where elemental Sn is a competing phase."], "structure": {"cell": {"a": 3.225, "b": 28.01, "c": 3.032}, "sites": [["In", "2a", 0, 0, 0], ["Sn", "4i", 0, 0.2, 0], ["Sn", "4i", 0, 0.3997, 0]], "relaxed_in": "r²SCAN", "starting_structure": "a calculated one from the Alexandria database"}, "values": {"sites": {"Sn1": {"isomer_shift_mm_per_s": 2.55, "quadrupole_splitting_mm_per_s": 0.65, "Vzz_1e21_V_per_m2": -7.9, "asymmetry": 0.06, "Vzz_axis": "along c (towards a neighbouring Sn)"}, "Sn2": {"isomer_shift_mm_per_s": 2.56, "quadrupole_splitting_mm_per_s": 0.58, "Vzz_1e21_V_per_m2": -7.0, "asymmetry": 0.07, "Vzz_axis": "along c (towards a neighbouring Sn)"}}, "mean_isomer_shift_mm_per_s": 2.55}, "ground_state": {"method": "r²SCAN", "program": "dft", "energy_above_hull_meV_per_atom": 108, "magnetic_order": "none"}, "notes_on_the_results": {"notes": ["At Sn1, a coarser mesh of k-points changes the quadrupole splitting by 0.04 mm/s.", "By Löwdin's projections, Sn1's valence shell holds 1.56 s and 2.41 p electrons, of which the p orbital along the axis of Vzz holds 0.85 electrons, and the two across it 0.78 each on average; Sn2's valence shell holds 1.55 s and 2.40 p electrons, of which the p orbital along the axis of Vzz holds 0.84 electrons, and the two across it 0.78 each on average. These counts move charge from anions to cations, so they compare only between sites with like neighbours, and to about 0.03 electron. In our tests an imbalance of under 0.2 electron followed the gradient poorly. In a few test crystals an s electron was worth about +3.6 mm/s of shift, and a p electron −0.4."]}, "run_times": {"this_property": ["r²SCAN single point with electric field gradients (5 atoms, 2,736 k-points): 17 s on 16 vCPUs (Intel Xeon).", "r²SCAN single point with electric field gradients (5 atoms, 1,386 k-points): 52 s on 4 vCPUs (Intel Xeon).", "r²SCAN single point (5 atoms, 720 k-points): 37 s on 4 vCPUs (Intel Xeon).", "Together these used 10 vCPU-minutes."]}}